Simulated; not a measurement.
{"formula": "Ba3BiFe2O8", "space_group": "P-3m1", "property": "band gap and magnetic moments under pressure", "method": {"name": "r²SCAN+U (U = 2.5 eV on Fe), from cells of slightly less and more volume with the shape and atoms relaxed, at 0 K", "program": "dft", "known_error": "In our tests of r²SCAN on nine mostly stiff crystals without moments, the gap's dE/d ln V was on average 1.0 eV from the measured one and its dE/dP 7 meV per GPa, though a soft crystal's error per GPa can be many times that, and those tests say nothing of a magnet's slopes."}, "notes": ["The slopes leave out spin–orbit coupling, which can change them.", "The remaining notes are on the crystal's structure and ground state.", "In our tests on oxides, the gap in r²SCAN with a U missed measured ones by 0.5 eV on average, and was about as often too wide as too narrow.", "r²SCAN+U can choose the wrong magnetic order, or give one to a crystal that really has none."], "caution": "Some of these results are doubtful; see the notes after them.", "structure": {"cell": {"a": 5.978, "c": 7.561}, "sites": [["Ba", "1a", 0, 0, 0], ["Ba", "2d", "1/3", "2/3", 0.3421], ["Bi", "1b", 0, 0, 0.5], ["Fe", "2d", "1/3", "2/3", 0.7898], ["O", "2d", "1/3", "2/3", 0.0252], ["O", "6i", 0.1686, 0.8314, 0.6829]], "relaxed_in": "r²SCAN+U (U = 2.5 eV on Fe)", "starting_structure": "a calculated one from the Alexandria database"}, "values": {"gap_slope_with_pressure_meV_per_GPa": null, "gap_slope_with_log_volume_eV": null, "least_direct_gap_slope_with_log_volume_eV": -2.14, "log_moment_slope_with_log_volume": 0.03, "hydrostatic_bulk_modulus_GPa": 85.0}, "ground_state": {"method": "r²SCAN+U", "program": "dft", "energy_above_hull_meV_per_atom": 74, "band_gap_eV": 1.06, "band_gap_with_spin_orbit_eV": 1.07, "magnetic_order": "antiferromagnetic"}, "notes_on_the_results": {"notes": ["With 2% less and more volume (steps of 0.02 in ln V), and the shape and atoms relaxed, in the same magnetic order, the pressure changes by +1.77 and −1.63 GPa, which is a bulk modulus of 85.0 GPa. Each 1% of volume changes a by 0.39% and c by 0.23%.", "The r²SCAN+U gap changes by +26 meV when squeezed and by −46 meV when stretched. Those make no single slope, as the top of the valence bands moves to another k-point when squeezed. The squeezed side alone gives a dE/d ln V of −1.30 eV and the stretched side −2.32, and neither counts as a result.", "The least direct gap changes by +43 meV when squeezed and by −42 meV when stretched, so its dE/d ln V is −2.14 eV and its dE/dP is 25.2 meV per GPa.", "The integral of the spin density's size, which is 0.68 μB per atom, changes by −0.07% when squeezed and by +0.06% when stretched, so d ln m/d ln V is 0.03."]}, "run_times": {"this_property": ["r²SCAN+U relaxation in a fixed cell, 5 runs (28 atoms, 144 k-points, spin-polarised): from 20 s (1 step) to 45 s (5 steps) on 16 vCPUs (AMD EPYC), summing to 2.6 min.", "r²SCAN+U single point with band energies, 3 runs (28 atoms, 144 k-points, bands at 21 k-points, spin-polarised): 24 to 45 s each on 16 vCPUs (AMD EPYC), summing to 98 s.", "Together these used 68 vCPU-minutes."]}}